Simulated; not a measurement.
{"material": "amorphous SiO₂/largely crystalline HfO₂ with an oxide layer of Y, at 10.9×10¹⁴ cations/cm²", "family": "thinner and thicker dipole layers between amorphous silica and largely crystalline hafnia", "design": {"dopant": "Y", "codopant": null, "share": 50, "cations": 12}, "added_cations_1e14_per_cm2": {"Y": 10.88}, "method": "Learned potentials made this structure. NEP89 quenched the two films, and PET-MAD relaxed them, and then, with every mass set to 25 u, melted the middle of the stack at 5000 K, held it at 3200 K for 4.5 ps, cooled it to 1400 K in 9 ps and then to 100 K, and relaxed it. r²SCAN at 500 eV (PAW, Γ point, dipole correction) then relaxed it for up to 12 steps, towards 0.12 eV/Å. Atoms tagged 0 stayed where the potentials put them, and those tagged 2 moved as one body. The undoped stacks' and crystalline oxides' values were calculated beforehand in the DFT code, with the same PAW files. A threshold shift is the vacuum step of a blank, which is the same stack with a layer of HfO₂, less this stack's. The blank's layer has as many cations as this one. What HSE06 adds to the blank is taken from a blank with eight. No cell was tested for whether bonds still join the silica to the hafnia.", "check_against_measurements": "At this dose the method failed its check. With La, Al and Y, mean shifts from the blank were 0.37 V off, where predicting no shift gives 0.29, though the three came out in the measured order. From the stack with no layer, which wasn't the check's zero, they were 0.20 V off. The measured values were interpolated or scaled from other doses, and the other elements and quantities are unchecked at this one. Measured with Y alone, in other stacks: −0.14 V for 0.1 nm of its oxide, and −0.22 V for 0.7 nm (Zheng et al., IEEE Transactions on Electron Devices, 2022).", "limits": "There is no silicon channel, gate metal or fixed charge, and the layer was put at the interface by hand. The potentials have no explicit long-range electrostatics. PET-MAD's energies favour large dipoles more than r²SCAN's do, so it probably exaggerates differences between layers. The slab's free faces can set its gap. The melt's height is fixed by an assumed volume for each oxide, which the added thickness mostly repeats.", "note": "This is one small glass. Its step scatters from glass to glass by 0.6 to 1.2 V, depending on the layer, so only the mean of many is a prediction. A state's shares are as the DFT code divides it among the atoms, and another division would give other shares.", "zero_of_the_shifts": "The blank only adds HfO₂ to HfO₂, which should shift nothing, yet its vacuum step lies 0.41 ± 0.05 V from that of the stack with no layer, for an unknown cause. So the zero of these shifts is unsure by about that much, and those from the blank were mostly more negative than the measured ones.", "threshold_shift_of_all_cells_V": {"mean": -0.667, "standard_error": 0.079, "cells": 128, "mean_from_the_stack_with_no_layer": -0.257}, "r2SCAN": {"vacuum_step_hafnia_less_silica_eV": -0.943, "slab_gap_eV": 4.462, "highest_filled_state_shares": {"O": 0.96, "Si": 0.0, "Hf": 0.04, "Y": 0.0}, "lowest_empty_state_shares": {"O": 0.57, "Si": 0.06, "Hf": 0.03, "Y": 0.34}, "threshold_shift_V": 0.198, "largest_force_left_eV_per_angstrom": 0.385, "dopants": {"Y": {"effective_coordination_number": 5.7, "oxygen_bond_angstrom": 2.28, "share_of_its_oxygens_on_Si": 0.54, "share_of_its_oxygens_on_Hf": 0.46}}, "Si_O_Si_bridges": 39, "oxygens_on_one_Si": 19, "O_O_bonds": 0}, "structure_from_the_learned_potentials": {"cell_angstrom": [10.5, 10.5, 30.0], "elements": "O O O Si O Si O Si O O O Si Si O Si O Si O O Si O O O Si Si O O O Si Si O Si O Si O Si O Si O Si O O Si O Si O O O O Si O O O O O O O O O O Si O Si O Si O O O O O Si O Hf Hf O Hf O O O O O O Hf O Hf Hf O Hf O Hf O O O O O Hf Hf Hf O O Hf O Hf O O O O Hf Hf O O O Hf O O O Hf O O Hf O O O Hf O O O O O O Hf O Hf O O O Hf O O Hf O O Hf O Y O O O O Y Y Y Y Y O O O Y O O O O Y Y Y Y O O O O O O Y O", "tags": "111010011010001111101001000000111001010101100100101101010011110010001110222112122122121111221112111212121121212122121122212221212111212212121221111111111111111111111111111111", "positions_angstrom": [[2.856, 5.748, 9.82], [3.395, 1.403, 11.627], [2.252, 10.076, 9.916], [3.048, 6.274, 8.298], [6.368, 8.407, 9.736], [3.704, 4.766, 5.833], [3.866, 1.414, 7.344], [3.559, 10.488, 10.811], [6.79, 3.88, 17.385], [5.513, 8.206, 5.218], [8.049, 2.828, 11.994], [8.765, 9.824, 6.151], [5.03, 0.634, 8.16], [2.208, 0.648, 5.394], [0.751, 8.136, 15.535], [4.68, 0.275, 9.675], [5.656, 7.345, 8.822], [6.025, 5.246, 15.506], [8.431, 1.48, 9.691], [8.962, 6.721, 6.342], [5.557, 5.987, 9.824], [8.94, 5.704, 7.622], [10.147, 10.12, 5.307], [4.238, 5.506, 10.658], [7.987, 1.631, 8.138], [7.657, 6.452, 5.372], [0.04, 3.918, 8.779], [5.44, 9.821, 7.269], [5.764, 9.775, 5.662], [8.961, 4.293, 8.418], [3.872, 9.32, 11.881], [5.328, 4.064, 16.445], [0.775, 1.429, 8.791], [3.611, 1.467, 5.743], [2.461, 5.691, 5.23], [8.151, 4.493, 11.638], [8.666, 0.412, 7.341], [8.962, 1.766, 11.169], [1.766, 6.825, 7.477], [0.975, 10.331, 8.961], [6.324, 6.992, 7.416], [8.299, 4.485, 9.94], [3.099, 3.002, 11.564], [6.371, 1.542, 8.21], [6.106, 6.777, 5.81], [0.516, 8.772, 12.354], [8.414, 3.063, 7.488], [5.112, 5.533, 5.407], [3.813, 4.147, 15.6], [1.471, 6.856, 5.868], [9.374, 5.122, 12.519], [10.255, 9.639, 9.834], [4.819, 0.511, 5.066], [4.426, 3.957, 11.145], [8.879, 8.308, 6.747], [9.183, 0.32, 12.007], [3.632, 4.993, 7.454], [3.628, 3.132, 5.421], [1.13, 7.761, 17.103], [4.16, 6.45, 11.997], [9.831, 9.276, 11.37], [8.881, 5.884, 15.5], [1.202, 9.896, 5.813], [1.726, 8.403, 5.333], [5.891, 0.769, 16.182], [1.096, 9.805, 7.417], [4.09, 7.516, 8.497], [7.354, 10.024, 5.334], [8.619, 8.242, 11.626], [2.17, 3.208, 10.244], [0.739, 2.778, 9.686], [10.402, 6.494, 5.6], [4.215, 9.377, 24.5], [9.472, 9.372, 24.512], [5.362, 0.624, 24.934], [3.31, 9.315, 20.781], [9.475, 4.166, 20.687], [0.436, 2.372, 23.115], [1.97, 9.213, 19.27], [5.687, 5.876, 23.114], [5.358, 4.126, 24.929], [4.566, 9.592, 19.039], [4.211, 5.873, 24.499], [8.218, 2.372, 22.929], [5.9, 0.595, 19.653], [1.553, 0.624, 23.397], [6.988, 4.178, 21.271], [0.491, 7.664, 19.398], [1.877, 0.614, 21.123], [8.282, 5.931, 20.784], [0.438, 9.374, 23.116], [8.213, 5.875, 22.928], [4.294, 4.269, 20.689], [9.704, 0.595, 21.031], [4.312, 7.424, 20.458], [1.548, 7.622, 23.393], [8.026, 5.7, 17.272], [5.88, 3.944, 19.473], [7.1, 7.596, 21.264], [2.922, 0.628, 24.872], [0.725, 0.569, 19.391], [0.115, 7.618, 24.927], [2.964, 5.845, 20.827], [5.357, 7.624, 24.93], [1.831, 4.145, 21.303], [7.15, 0.608, 21.298], [8.176, 0.624, 24.89], [5.798, 7.801, 18.993], [4.212, 2.373, 24.501], [4.596, 2.216, 19.155], [2.961, 5.87, 22.91], [1.472, 4.179, 16.871], [1.549, 4.122, 23.394], [2.967, 9.385, 22.912], [4.478, 4.525, 17.855], [5.693, 9.377, 23.12], [8.637, 2.31, 20.874], [1.915, 2.534, 19.284], [2.918, 4.125, 24.868], [9.47, 2.369, 24.511], [0.433, 5.871, 23.111], [6.988, 7.472, 17.277], [8.172, 7.624, 24.885], [6.803, 4.124, 23.411], [0.115, 4.121, 24.929], [9.355, 4.081, 17.288], [2.965, 2.372, 22.911], [9.941, 9.419, 19.151], [2.919, 7.626, 24.862], [9.646, 7.558, 20.944], [8.537, 9.339, 20.816], [4.32, 7.482, 17.468], [9.467, 5.87, 24.51], [7.075, 9.341, 19.419], [8.172, 4.123, 24.885], [8.222, 9.382, 22.929], [3.212, 2.401, 20.806], [0.119, 0.621, 24.932], [1.801, 7.618, 21.237], [6.807, 0.625, 23.414], [4.386, 0.587, 21.09], [5.692, 2.374, 23.121], [6.802, 7.625, 23.412], [1.832, 5.988, 19.119], [9.141, 7.061, 13.605], [9.816, 2.002, 18.931], [6.832, 5.316, 12.14], [3.825, 6.817, 14.641], [7.209, 0.769, 15.232], [2.973, 2.569, 17.304], [5.71, 7.712, 15.518], [2.884, 5.944, 16.709], [8.346, 2.146, 17.305], [9.098, 0.333, 14.377], [9.693, 2.101, 15.37], [1.841, 0.697, 17.516], [7.215, 2.353, 19.449], [0.37, 4.178, 18.969], [10.425, 2.428, 11.054], [7.0, 7.846, 13.803], [5.165, 2.286, 16.163], [2.044, 9.044, 15.083], [2.586, 8.035, 13.114], [10.364, 4.23, 15.336], [3.008, 9.386, 17.208], [6.421, 7.528, 11.692], [0.849, 6.746, 14.63], [2.76, 3.651, 12.986], [9.846, 8.884, 15.148], [4.863, 10.038, 15.951], [6.778, 5.828, 19.254], [6.562, 0.712, 17.651], [4.55, 4.902, 13.639], [9.428, 6.244, 18.787]]}, "structure_after_r2SCAN": {"cell_angstrom": [10.5, 10.5, 30.0], "elements": "O O O Si O Si O Si O O O Si Si O Si O Si O O Si O O O Si Si O O O Si Si O Si O Si O Si O Si O Si O O Si O Si O O O O Si O O O O O O O O O O Si O Si O Si O O O O O Si O Hf Hf O Hf O O O O O O Hf O Hf Hf O Hf O Hf O O O O O Hf Hf Hf O O Hf O Hf O O O O Hf Hf O O O Hf O O O Hf O O Hf O O O Hf O O O O O O Hf O Hf O O O Hf O O Hf O O Hf O Y O O O O Y Y Y Y Y O O O Y O O O O Y Y Y Y O O O O O O Y O", "tags": "111010011010001111101001000000111001010101100100101101010011110010001110222112122122121111221112111212121121212122121122212221212111212212121221111111111111111111111111111111", "positions_angstrom": [[2.902, 5.745, 9.832], [3.315, 1.437, 11.664], [2.307, 10.121, 9.887], [3.048, 6.274, 8.298], [6.353, 8.315, 9.773], [3.704, 4.766, 5.833], [3.866, 1.414, 7.344], [3.58, 10.555, 10.811], [7.683, 3.476, 16.842], [5.513, 8.206, 5.218], [8.082, 2.688, 11.945], [8.765, 9.824, 6.151], [5.03, 0.634, 8.16], [2.208, 0.648, 5.394], [1.429, 7.806, 15.326], [4.705, 0.366, 9.693], [5.647, 7.287, 8.82], [6.722, 4.91, 15.062], [8.449, 1.425, 9.658], [8.962, 6.721, 6.342], [5.593, 5.821, 9.663], [8.94, 5.704, 7.622], [10.147, 10.12, 5.307], [4.313, 5.449, 10.596], [7.987, 1.631, 8.138], [7.657, 6.452, 5.372], [0.04, 3.918, 8.779], [5.44, 9.821, 7.269], [5.764, 9.775, 5.662], [8.961, 4.293, 8.418], [3.961, 9.4, 11.833], [6.185, 3.629, 15.983], [0.865, 1.479, 8.72], [3.611, 1.467, 5.743], [2.461, 5.691, 5.23], [8.21, 4.302, 11.532], [8.666, 0.412, 7.341], [8.972, 1.605, 11.142], [1.766, 6.825, 7.477], [1.052, 10.385, 8.918], [6.324, 6.992, 7.416], [8.218, 4.392, 9.866], [2.966, 3.02, 11.64], [6.371, 1.542, 8.21], [6.106, 6.777, 5.81], [0.488, 8.938, 12.386], [8.414, 3.063, 7.488], [5.112, 5.533, 5.407], [4.624, 3.67, 15.203], [1.471, 6.856, 5.868], [9.49, 5.014, 12.169], [10.338, 9.669, 9.724], [4.819, 0.511, 5.066], [4.342, 3.932, 11.249], [8.879, 8.308, 6.747], [9.129, 0.128, 11.866], [3.632, 4.993, 7.454], [3.628, 3.132, 5.421], [1.995, 7.214, 16.755], [4.458, 6.416, 11.892], [9.902, 9.215, 11.206], [9.808, 5.428, 15.086], [1.202, 9.896, 5.813], [1.726, 8.403, 5.333], [6.775, 0.352, 15.754], [1.096, 9.805, 7.417], [4.09, 7.516, 8.497], [7.354, 10.024, 5.334], [8.983, 7.914, 11.203], [2.109, 3.279, 10.292], [0.729, 2.769, 9.679], [10.402, 6.494, 5.6], [5.156, 8.915, 24.044], [10.413, 8.91, 24.056], [6.303, 0.162, 24.478], [4.253, 8.867, 20.35], [10.409, 3.702, 20.268], [1.377, 1.91, 22.659], [2.91, 8.74, 18.846], [6.628, 5.414, 22.659], [6.299, 3.665, 24.473], [5.526, 9.123, 18.662], [5.152, 5.412, 24.043], [9.159, 1.91, 22.473], [6.821, 0.152, 19.216], [2.494, 0.162, 22.941], [7.922, 3.692, 20.822], [1.426, 7.194, 19.018], [2.814, 0.151, 20.681], [9.236, 5.448, 20.343], [1.38, 8.912, 22.661], [9.154, 5.414, 22.472], [5.238, 3.819, 20.232], [10.645, 0.152, 20.611], [5.248, 6.973, 20.106], [2.489, 7.161, 22.937], [9.002, 5.25, 16.87], [6.805, 3.483, 19.008], [7.99, 7.123, 20.754], [3.863, 0.167, 24.417], [1.659, 0.119, 18.966], [1.056, 7.156, 24.471], [3.92, 5.384, 20.401], [6.298, 7.162, 24.474], [2.778, 3.686, 20.857], [8.092, 0.183, 20.847], [9.117, 0.162, 24.434], [6.804, 7.34, 18.708], [5.153, 1.912, 24.046], [5.504, 1.757, 18.718], [3.902, 5.408, 22.454], [2.368, 3.707, 16.48], [2.49, 3.66, 22.939], [3.908, 8.923, 22.456], [5.379, 4.05, 17.434], [6.634, 8.915, 22.664], [9.551, 1.855, 20.414], [2.828, 2.074, 18.86], [3.859, 3.663, 24.412], [10.411, 1.908, 24.056], [1.374, 5.409, 22.656], [7.924, 7.018, 16.94], [9.114, 7.163, 24.429], [7.744, 3.663, 22.955], [1.056, 3.659, 24.474], [10.257, 3.625, 16.897], [3.906, 1.91, 22.455], [10.894, 8.948, 18.748], [3.86, 7.164, 24.406], [10.557, 7.106, 20.548], [9.498, 8.911, 20.373], [5.248, 7.013, 17.228], [10.408, 5.408, 24.055], [8.047, 8.93, 18.985], [9.113, 3.661, 24.429], [9.163, 8.92, 22.473], [4.141, 1.952, 20.36], [1.06, 0.159, 24.476], [2.721, 7.143, 20.798], [7.748, 0.163, 22.958], [5.321, 0.149, 20.671], [6.633, 1.912, 22.665], [7.743, 7.163, 22.956], [2.783, 5.509, 18.697], [9.798, 6.823, 13.337], [10.728, 1.529, 18.494], [6.861, 5.037, 12.054], [4.481, 6.6, 14.546], [8.112, 0.41, 14.845], [3.88, 2.09, 16.877], [6.54, 7.3, 15.312], [3.772, 5.496, 16.542], [9.237, 1.719, 16.837], [10.044, -0.16, 14.082], [10.633, 1.68, 14.97], [2.781, 0.226, 17.145], [8.143, 1.923, 18.965], [1.28, 3.692, 18.536], [10.446, 2.264, 11.029], [7.704, 7.575, 13.551], [6.027, 1.856, 15.735], [2.613, 8.873, 14.908], [3.195, 7.843, 13.049], [11.368, 3.724, 14.85], [3.914, 8.917, 16.825], [6.936, 7.254, 11.532], [1.509, 6.673, 14.117], [2.533, 3.633, 13.06], [10.462, 8.484, 15.203], [5.734, 9.614, 15.55], [7.743, 5.324, 18.822], [7.427, 0.28, 17.225], [5.085, 4.745, 13.406], [10.382, 5.774, 18.406]]}, "run_times": ["melt and quench of 2 cells with the learned potential PET-MAD, 64 runs (174 atoms): 2,222 to 5,512 s each on 4 vCPUs (AMD EPYC, Intel Xeon).", "r²SCAN relaxation, 128 runs (174 atoms): 111 to 937 s each on 16 vCPUs (AMD EPYC, Intel Xeon).", "HSE06 single point, 4 runs (174 atoms): 446 to 554 s each on 16 vCPUs (AMD EPYC)."]}